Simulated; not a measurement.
{"formula": "Pb2TeO6", "space_group": "P-31c", "property": "spin–orbit splittings at the band edges", "method": {"name": "r²SCAN with spin–orbit coupling", "program": "dft", "known_error": "In our tests on 11 semiconductors with no atom heavier than tellurium, r²SCAN's split-off energies were typically 5% under the measured ones (in Carrier and Wei, arXiv:cond-mat/0403409), while its gaps are usually too narrow, and its spin splittings have had only one test against measurement (Sakano et al., arXiv:1205.3005)."}, "notes": ["The bands, and so the gap, were made self-consistent with spin–orbit coupling, with no atom moved.", "The crystal has an inversion, which with time reversal keeps every level twofold, so no band's spins are split.", "Coordinates of k are in the reciprocal axes of the conventional cell.", "The remaining notes are on the crystal's structure and ground state.", "The gap in r²SCAN is typically 20 to 30% too narrow, by our tests."], "structure": {"cell": {"a": 5.498, "c": 10.56}, "sites": [["Pb", "2b", 0, 0, 0], ["Pb", "2c", "1/3", "2/3", 0.25], ["Te", "2d", "2/3", "1/3", 0.25], ["O", "12i", 0.032, 0.3896, 0.6446]], "relaxed_in": "r²SCAN", "starting_structure": "a guess, made by putting other elements into another crystal's structure, and relaxing or resizing it with learned potentials"}, "values": {"r²SCAN_gap_without_the_coupling_eV": 1.51, "r²SCAN_gap_with_the_coupling_eV": 1.47, "valence_top_at": "near k = (0.34, 0.33, 0.28)", "conduction_bottom_at": "Γ", "valence_spin_splitting_meV": 0, "valence_spin_splitting_coefficient_α_eV_Å": 0, "conduction_spin_splitting_meV": 0, "conduction_spin_splitting_coefficient_α_eV_Å": 0}, "ground_state": {"method": "r²SCAN", "program": "dft", "energy_above_hull_meV_per_atom": 0, "magnetic_order": "none"}, "notes_on_the_results": {"notes": ["Without the coupling, neither edge is a threefold level that lies clear of the other bands, so no split-off energy is given."]}, "run_times": {"this_property": ["r²SCAN+SOC single point with band energies (18 atoms, 48 k-points, with a search for the band edges over many further k-points): 20 s on 16 vCPUs (Intel Xeon)."]}}